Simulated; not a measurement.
{"formula": "Y2Ni2GeSi", "space_group": "P-6m2", "property": "magnetic moments under pressure", "method": {"name": "r²SCAN, from cells of slightly less and more volume with the shape and atoms relaxed, at 0 K", "program": "dft", "known_error": "In our tests of r²SCAN on three strongly magnetic metals, the net moment's fall with pressure was within 12% of the measured one in two of them, but three times too small in YFe₂, and in 29 crystals whose d ln m/d ln V was 1 or more, another meta-GGA found no magnetic order in half, and typically differed by a factor of two in the rest."}, "caution": "The crystal's structure or ground state is in some doubt; see the notes after the results.", "structure": {"cell": {"a": 4.005, "c": 7.95}, "sites": [["Y", "2g", 0, 0, 0.2476], ["Ni", "1c", "1/3", "2/3", 0], ["Ni", "1f", "2/3", "1/3", 0.5], ["Ge", "1d", "1/3", "2/3", 0.5], ["Si", "1e", "2/3", "1/3", 0]], "relaxed_in": "r²SCAN", "starting_structure": "a calculated one from the Open Quantum Materials Database"}, "values": {"log_moment_slope_with_log_volume": -6.84, "hydrostatic_bulk_modulus_GPa": 99.5}, "ground_state": {"method": "r²SCAN", "program": "dft", "energy_above_hull_meV_per_atom": 33, "magnetic_order": "ferromagnetic", "kind_of_order_is_decided_in_this_method": false}, "notes_on_the_results": {"notes": ["With 2% less and more volume (steps of 0.02 in ln V), and the shape and atoms relaxed, in the same magnetic order, the pressure changes by +2.00 and −1.98 GPa, which is a bulk modulus of 99.5 GPa. Each 1% of volume changes a by 0.11% and c by 0.78%.", "The integral of the spin density's size, which is 0.11 μB per atom, changes by +14.25% when squeezed and by −13.10% when stretched, so d ln m/d ln V is −6.84. The net moment changes by +0.087 and −0.089 μB per formula unit.", "The remaining notes are on the crystal's structure and ground state.", "The magnetic order is undecided, since the lowest states are too close to rank with confidence. DFT often gives a metal weak moments that the real one lacks, so this one's may not be real."]}, "run_times": {"this_property": ["r²SCAN relaxation in a fixed cell, 7 runs (6 atoms, 1,008 k-points, spin-polarised): from 9 s (1 step) to 41 s (3 steps) on 16 vCPUs, summing to 2.1 min."]}}